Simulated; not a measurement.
{"formula": "La2ScIn3", "space_group": "P4/mmm", "property": "optical response and colour of a metal", "method": {"name": "r²SCAN", "program": "dft", "known_error": "In our tests on 21 metals, its reflectance near 633 nm missed the measured one by 4 percentage points in the median, but by 19 to 28 in copper, TiN and AuAl₂, and in an earlier test by 38 in VN."}, "notes": ["The spectrum is that of independent particles, without local fields or spin–orbit coupling. The free electrons' damping isn't calculated, but taken as 0.1 eV. The transitions between bands are smeared by 0.1 eV, and their lifetimes, which would smooth peaks and dips, are left out.", "A reflectance is a flat surface's at normal incidence, and the colour is that of its mirror reflection in daylight. They and ε are means over polarisations. The film is free-standing and has that mean ε, and the sunlight is AM1.5G. The sphere is far smaller than the wavelength, and a value for a range is a mean over photon energy.", "r²SCAN misplaces the f levels of La, so the transitions from or to them are unreliable.", "The lowest plasmon is taken as the first energy at which ε₁ rises through zero with an ε₂ under 2, or under 5 if that zero is sharp. The strongest peak of energy loss can lie far higher. Over 8 eV ε₁ often grazes zero, so the plasmon can be many eV wide, and another zero could have counted. Its energy hasn't been tested against measurement."], "values": {"unscreened_plasma_energy_of_free_electrons_eV": 3.18, "least_unscreened_plasma_energy_over_polarisations_eV": 2.5, "polarisation_of_plasmon_and_onset": "across c", "lowest_plasmon_eV": 11.86, "interband_onset_eV": null, "reflectance_percent": {"450 nm": 54, "550 nm": 58, "633 nm": 58, "650 nm": 59}, "permittivity_at_633_nm": {"ε1": -4.0, "ε2": 20}, "interband_ε2": {"0.5 eV": 53, "0.75 eV": 42, "1 eV": 38, "1.25 eV": 37, "1.5 eV": 30, "2 eV": 20, "3 eV": 11, "5 eV": 9.1}, "plasmonic_quality_−ε1/ε2_at_633_nm": 0.2, "colour_CIELAB": {"L*": 80, "a*": -1, "b*": 3, "C*": 3}, "sunlight_absorbed_by_an_opaque_piece_percent": 41, "daylight_through_a_10_nm_film_percent": 24, "width_of_hyperbolic_range_eV": 0.0, "absorption_of_a_small_sphere_in_water_um2_per_um3": {"400 to 700 nm": 18, "700 to 1350 nm": 4.5}, "mean_interband_ε2_from_800_to_2500_nm": 40}, "structure": {"cell": {"a": 3.755, "c": 11.868}, "sites": [["La", "2g", 0, 0, 0.3195], ["Sc", "1a", 0, 0, 0], ["In", "1d", 0.5, 0.5, 0.5], ["In", "2h", 0.5, 0.5, 0.1353]], "relaxed_in": "r²SCAN", "starting_structure": "a calculated one from the Alexandria database"}, "ground_state": {"method": "r²SCAN", "program": "dft", "energy_above_hull_meV_per_atom": 29, "magnetic_order": "none"}, "notes_on_the_results": {"notes": ["The free electrons' plasma energy is 3.18 eV (3.5 across c and 2.5 along c). The plasmon is given for light polarised across c, where the crystal conducts best. That polarisation's ε₁ first rises through zero at 0.47 eV, but with an ε₂ of 49 that is too damped to count as a plasmon. The lowest zero that is sharp, or has little loss, is the plasmon at 11.86 eV.", "Up to 8 eV, the mean ε₂ of the transitions between bands has local peaks of 53 at 0.6 eV and 9.3 at 5.1 eV. For light polarised across c, the ε₂ of the transitions between bands is already over 1 at 0.3 eV, the lowest energy that is looked at, so no onset is given. A clear window, in which it stays under 1 just above the plasmon, is looked for only where the plasmon lies under 5 eV.", "At 633 nm, depending on the polarisation, it reflects 56% across c and 62% along c, a contrast of 6 points.", "The absorption of a small sphere of it in water has no strong, clear peak between 0.5 and 5 eV, but rises to 52 μm² per μm³ by 5 eV. The sphere's plasmon needs ε₁ near −3.5 and a small ε₂.", "From 4.21 eV to 5.18 eV, ε₁ is negative for one polarisation and positive for another, and that is the widest of several such stretches. But to count as hyperbolic it has to be larger in size than ε₂ in both, and no such range is 0.05 eV wide. Within that stretch it comes nearest at 4.55 eV, where ε is −2.1 + 7.6i across c and 2.2 + 7.5i along c."]}, "run_times": {"this_property": ["r²SCAN single point with independent-particle optics (6 atoms, 384 k-points, 192-point k-mesh for the optics, 114 bands, k·p interpolation between the k-points): 75 s on 4 vCPUs (AMD EPYC)."]}}